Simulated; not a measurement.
{"formula": "Sr4Sn4O11", "space_group": "Pm", "property": "orbital make-up of the electronic states", "method": {"name": "r²SCAN, with Löwdin's projections of the states", "program": "our DFT code", "known_error": "In our tests on 61 crystals, our DFT code and VASP agreed within 0.05 eV on a centre and 1 point on a share nine times in ten, but another choice of orbitals often changes a share by 10 to 60% of itself, and typically moves a centre by 0.1 eV, or by 0.3 for an early metal's d and 0.7 for a metal's p."}, "notes": ["Our DFT code projects the states on free atoms' orbitals, made orthogonal by Löwdin's method, and our own script averages over energy, so counts and shares are approximate.", "A shell's centre is the mean energy of the middle 80% of its filled states, over all its element's atoms, and its marks are the means around their 10% and 90% points. Its count includes its share of the bonds, so a formally empty shell has one too.", "What a shell has below the lowest energy that is counted, as in the 2s bands of N, O and F, is left out, so its count can be short.", "Energies are from the valence-band top, and states are counted down to −12 eV, or −17 for Sn 5s. A shell may have gaps between its marks, so its centre is a mean and needn't be a level. Weight in a distant band can pull a mark far out, and the centre too.", "The shares of the highest filled and the lowest empty state are means over any states that are degenerate with them. Those within 0.3 eV can differ, since a flatter band nearby can outweigh that state.", "The rest of the states lies in shells that aren't named, such as most elements' outer s, or in no orbital, as between the atoms. Most metals' empty p shells aren't projected on, so their neighbours' counts and shares take in part of that weight.", "The empty d shell of Sr is projected on for the shares, and not for the counts.", "The d shell of Sr is wide enough to take in part of the neighbours' states, so its weight in the filled states can be too high.", "These states are calculated without spin–orbit coupling, which would split Sn 5p.", "The remaining notes are on the crystal's structure and ground state.", "The gap of an oxide of Zn, Cd, In or tetravalent Sn in r²SCAN is often half the real one."], "structure": {"cell": {"a": 5.796, "b": 7.876, "c": 5.824, "beta": 90.27}, "sites": [["Sr", "1a", 0, 0, 0], ["Sr", "1a", 0.4947, 0, 0.5038], ["Sr", "1b", 0.5007, 0.5, 0.5618], ["Sr", "1b", 0.9846, 0.5, 0.0569], ["Sn", "2c", 0.4938, 0.2506, 0.0311], ["Sn", "2c", 0.997, 0.26, 0.5311], ["O", "1a", 0.5684, 0, 0.0539], ["O", "1a", 0.9301, 0, 0.5417], ["O", "1b", 0.4169, 0.5, 0.0055], ["O", "2c", 0.2144, 0.2208, 0.2479], ["O", "2c", 0.2789, 0.213, 0.7504], ["O", "2c", 0.7117, 0.2925, 0.3091], ["O", "2c", 0.772, 0.2866, 0.8119]], "relaxed_in": "r²SCAN", "starting_structure": "a calculated one from the Open Quantum Materials Database"}, "values": {"filled_shells": {"Sn 5s": {"electrons_per_atom": 0.8, "centre_eV": -7.67, "lower_mark_eV": -9.6, "upper_mark_eV": -1.9}, "Sn 5p": {"electrons_per_atom": 1.1, "centre_eV": -5.09, "lower_mark_eV": -7.2, "upper_mark_eV": -1.5}, "O 2p": {"electrons_per_atom": 5.2, "centre_eV": -3.73, "lower_mark_eV": -6.6, "upper_mark_eV": -2.5}}, "shares_within_0.3_eV_of_the_valence_band_top_percent": {"O 2p": 42, "Sn 5p": 27, "Sn 5s": 14, "Sr 4d": 8, "the rest": 9}, "shares_within_0.3_eV_of_the_conduction_band_bottom_percent": {"Sn 5s": 46, "O 2p": 28, "Sn 5p": 7, "Sr 4d": 2, "the rest": 16}, "shares_of_the_highest_filled_state_percent": {"O 2p": 44, "Sn 5p": 31, "Sn 5s": 12, "Sr 4d": 5, "the rest": 7}, "shares_of_the_lowest_empty_state_percent": {"Sn 5s": 48, "O 2p": 27, "Sn 5p": 6, "Sr 4d": 1, "the rest": 18}}, "ground_state": {"method": "r²SCAN", "program": "our DFT code", "energy_above_hull_meV_per_atom": 84, "magnetic_order": "none"}, "run_times": {"this_property": ["Our DFT code, r²SCAN single point with density of states, 2 runs (19 atoms, 100 k-points, 700-point k-mesh for the density of states): 69 to 76 s each on 16 vCPUs (AMD EPYC).", "Of these, the runs added for the analysis of the shells (methods run: r²SCAN) used 20 vCPU-minutes.", "Of these, the runs added for the analysis of the band edges (methods run: r²SCAN) used 18 vCPU-minutes.", "A calculation may also rest on runs that weren't added for it."]}}